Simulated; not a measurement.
{"formula": "Rb2ThSi3O9", "space_group": "P6_3/m", "property": "electronic permittivity and Born charges", "method": {"name": "HSE06 perturbation theory, with the ions held, on the structure from r²SCAN", "program": "dft", "known_error": "In our tests of HSE06 on 19 crystals without moments, the electronic permittivity was typically 2% from the measured one, and at worst 35% too low."}, "notes": ["The indices and the reflectance, at normal incidence, hold well below the gap and above the vibrations, and the polarisability is by Clausius and Mossotti's relation. A single permittivity is a mean over directions, and the single index and the reflectance follow from the mean electronic permittivity. The principal indices are listed lowest first, and the birefringence is their spread.", "Tensors have x along a and y in the plane of a and b, and a Born tensor is that of the atom at its site's listed position, with a row for each direction of the field. An element's sites are numbered in the structure's order.", "The structure's stability wasn't tested in HSE06.", "The values leave out spin–orbit coupling.", "The remaining notes are on the crystal's structure and ground state.", "The gap in r²SCAN is typically 20 to 30% too narrow, by our tests."], "values": {"electronic_permittivity": 2.56, "refractive_index": 1.6, "principal_refractive_indices": [1.592, 1.592, 1.618], "birefringence": 0.026, "reflectance_below_the_gap": 0.053, "electronic_polarisability_Å3_per_formula_unit": 20.1, "electronic_permittivity_tensor": [[2.53, 0, 0], [0, 2.53, 0], [0, 0, 2.62]], "born_charges_e": [{"site": "Rb", "mean": 1.25, "tensor": [[1.32, 0, 0], [0, 1.32, 0], [0, 0, 1.12]]}, {"site": "Th", "mean": 5.0, "tensor": [[4.83, -0.35, 0], [0.35, 4.83, 0], [0, 0, 5.35]]}, {"site": "Si", "mean": 3.28, "tensor": [[3.29, 0.71, 0], [0.31, 3.12, 0], [0, 0, 3.44]]}, {"site": "O1", "mean": -1.82, "tensor": [[-1.44, -0.54, 0], [-0.32, -2.79, 0], [0, 0, -1.23]]}, {"site": "O2", "mean": -1.98, "tensor": [[-1.86, 0.55, -0.8], [0.52, -1.72, 0.54], [-0.81, 0.64, -2.37]]}]}, "structure": {"cell": {"a": 7.312, "c": 10.644}, "sites": [["Rb", "4f", "1/3", "2/3", 0.0566], ["Th", "2b", 0, 0, 0], ["Si", "6h", 0.4013, 0.1316, 0.25], ["O", "6h", 0.4913, 0.3882, 0.25], ["O", "12i", 0.0288, 0.7548, 0.6224]], "relaxed_in": "r²SCAN", "starting_structure": "a measured one from the Crystallography Open Database"}, "ground_state": {"method": "r²SCAN", "program": "dft", "energy_above_hull_meV_per_atom": 0, "magnetic_order": "none"}, "run_times": {"this_property": ["HSE06 single point (30 atoms, 2×2×2 k-mesh): 19 s on 16 vCPUs (AMD EPYC).", "HSE06 DFPT permittivity and Born charges with their ground state (30 atoms, 2×2×2 k-mesh, further k-points of its own for the field's response): 55 s on 16 vCPUs (AMD EPYC).", "Together these used 20 vCPU-minutes."]}}